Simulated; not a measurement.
{"formula": "MnTiSnO6", "space_group": "P4_2nm", "property": "refractive index and optical absorption", "method": {"name": "r²SCAN+U by independent particles, moved to HSE06's gap, without excitons, local fields, phonons or spin–orbit coupling", "program": "dft", "known_error": "We have no test on magnets, and in our tests on 54 other crystals with direct gaps over 1.2 eV, it missed the refractive index measured below the gap by 3% on average."}, "notes": ["In a magnet one shift for all transitions is crude, and those within an ion's own shell, which colour many such crystals, are missing.", "The onsets share the error of HSE06's gap. In our tests on 44 magnetic insulators of 3d metals, HSE06 missed the measured gap, mostly an edge of absorption, by 0.7 eV on average, and was usually too wide.", "The remaining notes are on the crystal's structure and ground state.", "In our tests on oxides, the gap in r²SCAN with a U missed measured ones by 0.5 eV on average, and was about as often too wide as too narrow.", "r²SCAN+U can choose the wrong magnetic order, or give one to a crystal that really has none."], "structure": {"cell": {"a": 4.589, "c": 9.057}, "sites": [["Mn", "2a", 0, 0, 0], ["Ti", "2a", 0, 0, 0.333], ["Sn", "2a", 0, 0, 0.6662], ["O", "4c", 0.1846, 0.1846, 0.1633], ["O", "4c", 0.1959, 0.1959, 0.8431], ["O", "4c", 0.2052, 0.2052, 0.4931]], "relaxed_in": "r²SCAN+U (U = 1.7 eV on Mn and 1.4 eV on Ti)", "starting_structure": "a calculated one from the Alexandria database"}, "values": {"refractive_index_at_long_wavelengths": 2.36, "electronic_permittivity": 5.58, "refractive_index_at_589_nm": 2.49, "refractive_index_at_589_nm_by_polarisation": {"across c": 2.44, "along c": 2.57}, "birefringence_at_long_wavelengths": 0.129, "birefringence_at_589_nm": 0.128, "abbe_number": null, "onset_of_direct_absorption_at_1_per_μm_eV": 3.22, "onset_above_band_gap_eV": 0.7, "onset_of_direct_absorption_at_10_per_μm_eV": 3.67, "direct_absorption_at_589_nm_per_μm": 0, "efficiency_of_an_ideal_solar_cell_0.5_μm_thick_by_direct_absorption_percent": 2.6}, "ground_state": {"method": "r²SCAN+U", "program": "dft", "energy_above_hull_meV_per_atom": 44, "magnetic_order": "antiferromagnetic"}, "notes_on_the_results": {"notes": ["Every transition is moved up by 1.09 eV, which makes the least direct gap 2.52 eV, as in HSE06. That is also its band gap.", "The transition across r²SCAN+U's least direct gap is forbidden or nearly so: its Kane energy 2|p|²/m is under 0.01 eV. The first transition at that point whose mean Kane energy is 1 eV or more lies 2.21 eV higher.", "Direct absorption that is under 1 per μm, but can still matter in a thick piece, begins at the least direct gap of 2.52 eV.", "Some polarisation reaches 1 per μm at 3.19 eV, and at 3.47 eV all of them do, a spread of 0.28 eV. By axis, it is first reached at 3.19 eV across c and 3.47 eV along c.", "Up to 10 eV, the mean ε₂, smoothed, has peaks of 8.9 at 5.5 eV and 5.2 at 8.0 eV.", "The mean index rises by 0.1093 from 656 to 486 nm, for an Abbe number of 13.6, which doesn't count, since the crystal absorbs at or near those wavelengths.", "Sunlight (AM1.5G) offers 6.0 mA/cm² above the band gap of 2.52 eV, of which a film 500 nm thick on a mirror, with no reflection at its front, absorbs 1.3. With only the radiative loss of a perfect absorber with that gap, a film's efficiency would be 2.6%."]}, "run_times": {"this_property": ["HSE06 single point with band energies (36 atoms, 32 k-points, bands at 1 k-point, spin-polarised): 97 s on 32 vCPUs (AMD EPYC).", "r²SCAN+U single point with independent-particle optics, 2 runs (36 atoms, 100 k-points, spin-polarised): 52 s (1 k-point for the optics, 84 empty bands) and 20 min (131 empty bands) on 16 vCPUs (AMD EPYC).", "Together these used 6.5 vCPU-hours."]}}